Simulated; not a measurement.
{"formula": "CaCoOS", "space_group": "P6_3mc", "property": "magnetic ground state among collinear orders", "method": {"name": "r²SCAN", "program": "dft", "known_error": "On insulators without a U in our tests, it told rightly whether a magnet has a net moment or is an antiferromagnet in 124 of 135, missed measured ordered moments by 0.4 μB on average, and gave an order to 9 of 22 that really have none. Its competing phases and elements may have used one too. Put on one zero, their energies agreed within 0.13 meV per atom in nine of ten, but about one magnetic run in fifty ended in another state."}, "notes": ["The moments are spins alone, and a site's is that within a sphere whose radius is about 0.4 of its atom's shortest bond."], "caution": "Some of these results are doubtful; see the notes after them.", "values": {"magnetic_order": "antiferromagnetic", "kind_of_order_is_decided_in_this_method": true, "net_moment_μB_per_formula_unit": 0.0, "site_moments_μB": {"Co": [2.16, -2.16], "O": [0.14, -0.14], "S": [0.04, -0.04]}, "list_of_orders": [{"order": "the ground state's order (spins opposed in 2/3 of the Co–Co pairs at 3.76 Å, all at 5.46 Å and 1/3 at 6.51 Å)", "energy_meV_per_magnetic_atom": -37}, {"order": "spins opposed in 2/3 of the Co–Co pairs at 3.76 Å, half at 5.46 Å and 1/3 at 6.51 Å", "energy_meV_per_magnetic_atom": -37}, {"order": "spins opposed in 2/3 of the Co–Co pairs at 3.76 Å, none at 5.46 Å and 1/3 at 6.51 Å", "energy_meV_per_magnetic_atom": -37}, {"order": "spins opposed in 2/3 of the Co–Co pairs at 3.76 Å, all at 5.46 Å and 2/3 at 6.51 Å", "energy_meV_per_magnetic_atom": -34}, {"order": "parallel spins", "energy_meV_per_magnetic_atom": 0}]}, "structure": {"cell": {"a": 3.744, "c": 10.954}, "sites": [["Ca", "2b", "1/3", "2/3", 0], ["Co", "2a", 0, 0, 0.2341], ["O", "2a", 0, 0, 0.0641], ["S", "2b", "1/3", "2/3", 0.307]], "relaxed_in": "r²SCAN", "starting_structure": "a calculated one from the Open Quantum Materials Database"}, "ground_state": {"method": "r²SCAN", "program": "dft", "energy_above_hull_meV_per_atom": 0}, "notes_on_the_results": {"notes": ["By their coarse meshes of k-points, the list's energies can be several meV off.", "Spins are opposed in 2/3 of the Co–Co pairs at 3.74 Å.", "This is the lowest state found from ten collinear starts. The list's distances and energies, per Co, are from rougher runs with fewer k-points, on the structure relaxed from parallel spins. With the two compared states relaxed and with the full k-points, this state lies 40 meV per Co below parallel spins. The list leaves out further states, from −33 up.", "By our own fit to the orders' energies, the Co–Co pairs at 3.76 Å favour opposed spins, yet this order has 1/3 of them parallel. So a non-collinear order, which this search leaves out, is likely to be lower.", "Without a U, the gap in r²SCAN of a compound with moments on an open d shell can be several times too narrow."]}}